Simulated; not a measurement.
{"formula": "Y2CoPt", "space_group": "Amm2", "property": "relaxed structure and formation energy", "method": {"name": "r²SCAN", "program": "dft", "known_error": "On magnetic metals in our tests, it missed measured formation enthalpies by 0.08 eV per atom and volumes by 2% on average. Its competing phases and elements may have used any of our builds. Put on one zero, their energies agreed within 0.13 meV per atom in nine of ten, but about one magnetic run in fifty ended in another state."}, "notes": ["A learned potential took the relaxation's first steps, and DFT finished it. No distortion of lower symmetry was looked for, except any that an order of spins or orbitals brings, so the crystal may be unstable against one.", "The values with spin–orbit coupling rest on a further run, with no atom moved and the spins started along c. All the others leave it out.", "The hull is built from a list of measured and predicted phases of these elements, in the same method. Most of those were relaxed by a learned potential and then loosely by DFT, which in a few left the potential's cell as it was.", "In our tests the cohesive energies of 22 transition metals missed by 0.4 eV per atom on average, and a compound carries its elements' errors in proportion.", "The states at the Fermi level are averaged over about 0.1 eV.", "A label such as Y1 counts that element's sites, in the structure's order.", "The formation energy is relative to hcp Y (ferromagnetic in r²SCAN, unlike the real metal; the moments lower that metal by about 40 meV per Y atom), ferromagnetic fcc Co (lower in r²SCAN than its usual form) and fcc Pt.", "Our list of phases has no other structure of this formula, so none was compared.", "r²SCAN puts the magnetic metals Cr, Fe and Co too low in energy beside many of their compounds, so one that has been made can seem unstable, most of all where that element is among its competing phases. In our tests, the formation energies of CoSb, Co₂P, Zr₂Co, HfCo₂, FeGe, FeSi and Cr₃Si lay about 0.1 to 0.2 eV per atom above measured ones, but those of Pt's alloys with Cr or Fe (CrPt₃, FePt, FePt₃ and Fe₃Pt) lay about as far below.", "r²SCAN can give a metal moments that are too large, or that the real one lacks, and can choose the wrong order."], "structure": {"cell": {"a": 4.107, "b": 3.907, "c": 10.906}, "sites": [["Y", "2a", 0, 0, 0], ["Y", "2b", 0.5, 0, 0.2845], ["Co", "2a", 0, 0, 0.7116], ["Pt", "2b", 0.5, 0, 0.5659]], "relaxed_in": "r²SCAN", "before_relaxation": {"source": "a calculated one from the Alexandria database", "space_group": "Amm2", "cell": {"a": 4.119, "b": 3.903, "c": 10.592}, "sites": [["Y", "2a", 0, 0, 0], ["Y", "2b", 0.5, 0, 0.2898], ["Co", "2a", 0, 0, 0.7238], ["Pt", "2b", 0.5, 0, 0.5737]]}}, "values": {"formation_energy_eV_per_atom": -0.672, "energy_above_hull_meV_per_atom": 98, "cohesive_energy_eV_per_atom": 5.33, "band_gap_eV": 0.0, "states_at_fermi_level_per_eV_per_atom": 0.79, "unenhanced_sommerfeld_coefficient_mJ_per_K2_per_mol_of_atoms": 1.87, "density_g_per_cm3": 8.2, "volume_Å3_per_atom": 21.87, "magnetic_order": "antiferromagnetic", "kind_of_order_is_decided_in_this_method": true, "net_moment_μB_per_formula_unit": 0.0, "formation_energy_with_spin_orbit_eV_per_atom": -0.664, "band_gap_with_spin_orbit_eV": 0.0, "states_at_fermi_level_with_spin_orbit_per_eV_per_atom": 0.71, "dimensions_of_bonding": 3, "is_polar": true, "nearest_neighbours_Å": {"Co–Pt": 2.6, "Y–Pt": 2.92, "Y–Co": 2.94}, "neighbours": {"Y1": "4 Pt at 2.92 Å, 3 Co (2 at 3.02 and 1 at 3.15 Å) and 6 Y (4 at 3.68 and 2 at 3.72 Å)", "Y2": "4 Co at 2.94 Å, 3 Pt (1 at 3.07 and 2 at 3.08 Å) and 6 Y (4 at 3.68 and 2 at 3.72 Å)", "Co": "2 Pt at 2.60 Å (105° apart) and 7 Y (4 at 2.94, 2 at 3.02 and 1 at 3.15 Å)", "Pt": "2 Co at 2.60 Å (105° apart) and 7 Y (4 at 2.92, 1 at 3.07 and 2 at 3.08 Å)"}, "shortest_distances_of_other_pairs_Å": {"Co–Co": 3.91, "Pt–Pt": 3.91}, "lowest_mixture_of_other_formulas": [{"formula": "Y5Pt3", "space_group": "P4/ncc", "share_of_atoms": 0.625, "formation_energy_eV_per_atom": -1.088, "structure_is_from": "Alexandria"}, {"formula": "Y3Co8", "space_group": "Im-3m", "share_of_atoms": 0.344, "formation_energy_eV_per_atom": -0.14, "structure_is_by_analogy": true}, {"formula": "YPt", "space_group": "Pnma", "share_of_atoms": 0.031, "formation_energy_eV_per_atom": -1.351, "structure_is_from": "the Materials Project"}], "energy_above_that_mixture_meV_per_atom": 98}, "run_times": {"relaxation_and_ground_state": ["The learned potential PET-OMat, first guess at the structure, which DFT may not use (4 atoms): 8 s on 4 vCPUs (AMD EPYC).", "r²SCAN single point, 9 runs: from 12 s (4 atoms, 120 k-points, spin-polarised) to 38 s (8 atoms, 240 k-points, spin-polarised, light settings) on 4 vCPUs (AMD EPYC), summing to 3.6 min.", "r²SCAN single point, 4 runs (spin-polarised): from 15 s (8 atoms, 270 k-points, light settings) to 36 s (8 atoms, 1,188 k-points) on 16 vCPUs (AMD EPYC), summing to 89 s.", "r²SCAN relaxation, 4 runs (spin-polarised): from 15 s (4 atoms, 480 k-points, 8 steps) to 45 s (4 atoms, 2,352 k-points, 5 steps) on 16 vCPUs (AMD EPYC), summing to 1.9 min.", "r²SCAN single point with band energies (8 atoms, 1,188 k-points, bands at 219 k-points, spin-polarised): 66 s on 16 vCPUs (Intel Xeon).", "r²SCAN single point with density of states (8 atoms, 120 k-points, 960-point k-mesh for the density of states, spin-polarised): 18 s on 16 vCPUs (AMD EPYC).", "r²SCAN+SOC single point with density of states (8 atoms, 120 k-points, 960-point k-mesh for the density of states): 43 s on 16 vCPUs (AMD EPYC).", "Together these used 1.7 vCPU-hours."]}}